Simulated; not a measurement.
{"formula": "NbVW6", "space_group": "Cmmm", "property": "optical response and colour of a metal", "method": {"name": "r²SCAN", "program": "dft", "known_error": "In our tests on 21 metals, its reflectance near 633 nm missed the measured one by 4 percentage points in the median, but by 19 to 28 in copper, TiN and AuAl₂, and in an earlier test by 38 in VN."}, "notes": ["The spectrum is that of independent particles, without local fields or spin–orbit coupling. The free electrons' damping isn't calculated, but taken as 0.1 eV. The transitions between bands are smeared by 0.1 eV, and their lifetimes, which would smooth peaks and dips, are left out.", "A reflectance is a flat surface's at normal incidence, and the colour is that of its mirror reflection in daylight. They and ε are means over polarisations. The film is free-standing and has that mean ε, and the sunlight is AM1.5G. The sphere is far smaller than the wavelength, and a value for a range is a mean over photon energy.", "The lowest plasmon is taken as the first energy at which ε₁ rises through zero with an ε₂ under 2, or under 5 if that zero is sharp. The strongest peak of energy loss can lie far higher. Over 8 eV ε₁ often grazes zero, so the plasmon can be many eV wide, and another zero could have counted. Its energy hasn't been tested against measurement."], "values": {"unscreened_plasma_energy_of_free_electrons_eV": 6.58, "least_unscreened_plasma_energy_over_polarisations_eV": 6.44, "polarisation_of_plasmon_and_onset": "none, as they are those of the mean ε", "lowest_plasmon_eV": 15.52, "interband_onset_eV": null, "reflectance_percent": {"450 nm": 53, "550 nm": 55, "633 nm": 59, "650 nm": 60}, "permittivity_at_633_nm": {"ε1": -2.4, "ε2": 25}, "interband_ε2": {"0.5 eV": 34, "0.75 eV": 32, "1 eV": 34, "1.25 eV": 34, "1.5 eV": 31, "2 eV": 24, "3 eV": 20, "5 eV": 23}, "plasmonic_quality_−ε1/ε2_at_633_nm": 0.1, "colour_CIELAB": {"L*": 79, "a*": 2, "b*": 3, "C*": 3}, "sunlight_absorbed_by_an_opaque_piece_percent": 36, "daylight_through_a_10_nm_film_percent": 19, "width_of_hyperbolic_range_eV": 0.0, "absorption_of_a_small_sphere_in_water_um2_per_um3": {"400 to 700 nm": 11, "700 to 1350 nm": 4.2}, "mean_interband_ε2_from_800_to_2500_nm": 33}, "structure": {"cell": {"a": 6.313, "b": 8.95, "c": 4.468}, "sites": [["Nb", "2a", 0, 0, 0], ["V", "2b", 0.5, 0, 0], ["W", "4e", 0.25, 0.25, 0], ["W", "4h", 0.2547, 0, 0.5], ["W", "4j", 0, 0.2514, 0.5]], "relaxed_in": "r²SCAN", "starting_structure": "a calculated one from the Alexandria database"}, "ground_state": {"method": "r²SCAN", "program": "dft", "energy_above_hull_meV_per_atom": 21, "magnetic_order": "none"}, "notes_on_the_results": {"notes": ["The free electrons' plasma energy is 6.58 eV (6.8 along a, 6.5 along b and 6.4 along c). The mean ε₁ first rises through zero at 2.25 eV, but with an ε₂ of 22 that is too damped to count as a plasmon. The lowest zero that is sharp, or has little loss, is the plasmon at 15.52 eV.", "Up to 8 eV, the mean ε₂ of the transitions between bands has a local peak of 24 at 4.9 eV. It is already over 1 at 0.3 eV, the lowest energy that is looked at, so no onset is given. A clear window, in which it stays under 1 just above the plasmon, is looked for only where the plasmon lies under 5 eV.", "The absorption of a small sphere of it in water has no strong, clear peak between 0.5 and 5 eV. The sphere's plasmon needs ε₁ near −3.5 and a small ε₂.", "From 2.22 eV to 2.30 eV, ε₁ is negative for one polarisation and positive for another. But to count as hyperbolic it has to be larger in size than ε₂ in both, and no such range is 0.05 eV wide. Within that stretch it comes nearest at 2.26 eV, where ε is −0.33 + 22i along a, 0.28 + 22i along b and 0.29 + 22i along c.", "The remaining notes are on the crystal's structure and ground state.", "Another structure of this formula, one from OQMD in space group P4/mmm, lies 9 meV per atom below the crystal."]}, "run_times": {"this_property": ["r²SCAN single point with independent-particle optics (8 atoms, 480 k-points, 240-point k-mesh for the optics, 135 bands, k·p interpolation between the k-points): 1.7 min on 4 vCPUs (AMD EPYC)."]}}